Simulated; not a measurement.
{"formula": "Ti3V3Pt2", "space_group": "R32", "property": "magnetic ground state among collinear orders", "method": {"name": "r²SCAN", "program": "dft", "known_error": "On metals of V to Ni other than oxides and halides in our tests, it told rightly whether a magnet has a net moment or is an antiferromagnet in 82 of 96, made strong magnets' net moments 14% too large on average, and gave moments to 13 of 22 that have no magnetic order. Its competing phases and elements may have used any of our builds. Put on one zero, their energies agreed within 0.13 meV per atom in nine of ten, but about one magnetic run in fifty ended in another state."}, "notes": ["The moments are spins alone, and a site's is that within a sphere whose radius is about 0.4 of its atom's shortest bond.", "The values with spin–orbit coupling rest on a further run, with no atom moved and the spins started along c. All the others leave it out.", "Plain r²SCAN's moments in the antiferromagnetic metals that we tested were about right where the measured ones are large, but 1 to 2 μB too high where those are about 2 μB or less. Plain r²SCAN also gives moments, small or large, to many metals that have no magnetic order."], "caution": "Some of these results are doubtful; see the notes after them.", "structure": {"cell": {"a": 6.936, "c": 8.501}, "sites": [["Ti", "9d", 0.2516, 0, 0], ["V", "9e", 0.752, 0, 0.5], ["Pt", "6c", 0, 0, 0.25]], "relaxed_in": "r²SCAN", "starting_structure": "a calculated one from the Open Quantum Materials Database"}, "values": {"magnetic_order": "antiferromagnetic", "kind_of_order_is_decided_in_this_method": true, "net_moment_μB_per_formula_unit": 0.0, "site_moments_μB": {"V": [0.84, -0.84, 0.1, -0.1]}, "with_spin_orbit": {"sizes_of_spin_moments_μB": {"V": {"from": 0.07, "to": 0.82}}}, "without_it_on_the_same_k_points": {"sizes_of_spin_moments_μB": {"V": {"from": 0.06, "to": 0.84}}}, "list_of_orders": [{"order": "the ground state's order (spins opposed in none of the V–V pairs at 3.00 Å, all at 4.58 Å and 2/3 at 4.90 Å)", "energy_meV_per_magnetic_atom": -3.9}, {"order": "spins opposed in half of the V–V pairs at 3.00 Å, half at 4.58 Å and all at 4.90 Å", "energy_meV_per_magnetic_atom": -2.5}, {"order": "spins opposed in 1/3 of the V–V pairs at 4.90 Å (0.5 μB on only 1/3 of the V)", "energy_meV_per_magnetic_atom": -0.2}, {"order": "no moments", "energy_meV_per_magnetic_atom": 0}]}, "ground_state": {"method": "r²SCAN", "program": "dft", "energy_above_hull_meV_per_atom": 0}, "notes_on_the_results": {"notes": ["By their coarse meshes of k-points, the list's energies can be several meV off.", "Spins are parallel out to 3.01 Å, and opposed in all of the V–V pairs at 4.58 Å and in all at 4.60 Å. The spins form alternating (110) layers, 3.5 Å apart. Only some starts reach its moments, and DFT often gives such a metal moments that the real one lacks, so this one's may not be real.", "This is the lowest state found from nine collinear starts. The list's distances and energies, per magnetic atom, are from rougher runs with fewer k-points, on the structure relaxed from parallel spins. With the two compared states relaxed and with the full k-points, this state lies 10.9 meV per magnetic atom below the state without moments. The atoms that count as magnetic here are 2/3 of the V.", "In its magnetic order, a distortion strains the crystal by up to 0.4%, which is averaged out in the structure that is given."]}}